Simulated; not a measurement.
{"formula": "InZrS2", "space_group": "P-3m1", "property": "electric field gradients and quadrupole couplings", "method": {"name": "r²SCAN", "program": "dft", "known_error": "In our tests on 74 crystals, 83 quadrupole couplings of various elements lay typically 10% from the measured ones, and within 25% four times in five, though small ones can be far off."}, "notes": ["The gradients are for atoms at rest. Vzz is the tensor's principal value of largest size. A coupling is the size of eQVzz/h, for the isotope's tabulated quadrupole moment Q (Stone, IAEA, INDC(NDS)-0833, 2021).", "Spin–orbit coupling is left out, which can move the gradients at and beside In. In our tests it moved some heavy elements' by next to nothing, and Bi's in Bi₂Se₃ by over half."], "caution": "Some of these results are doubtful; see the notes after them.", "values": {"sites": {"In": {"Vzz_1e21_V_per_m2": 9.39, "asymmetry": 0.0, "Vzz_axis": "along c", "isotope": "115In", "quadrupole_coupling_size_MHz": 175, "highest_NQR_line_MHz": 29.2}, "Zr": {"Vzz_1e21_V_per_m2": -2.0, "asymmetry": 0.0, "isotope": "91Zr", "quadrupole_coupling_size_MHz": 8.5, "highest_NQR_line_MHz": 2.55}, "S": {"Vzz_1e21_V_per_m2": 1.69, "asymmetry": 0.0, "isotope": "33S", "quadrupole_coupling_size_MHz": 2.84, "highest_NQR_line_MHz": 1.42}}}, "structure": {"cell": {"a": 3.604, "c": 8.301}, "sites": [["In", "1a", 0, 0, 0], ["Zr", "1b", 0, 0, 0.5], ["S", "2d", "1/3", "2/3", 0.3162]], "relaxed_in": "r²SCAN", "starting_structure": "a calculated one from the Alexandria database"}, "ground_state": {"method": "r²SCAN", "program": "dft", "energy_above_hull_meV_per_atom": 37, "magnetic_order": "none"}, "notes_on_the_results": {"notes": ["By Löwdin's projections, In's p orbital along the axis of Vzz holds 0.30 electrons, and the two across it 0.45 each on average. These counts move charge from anions to cations, so they compare only between sites with like neighbours, and to about 0.03 electron. In our tests an imbalance of under 0.2 electron followed the gradient poorly.", "At Zr and S, a coarser mesh of k-points may change the gradient by up to a quarter, or by 0.04 × 10²¹ V/m² where it is small."]}, "run_times": {"this_property": ["r²SCAN single point with electric field gradients (4 atoms, 11,979 k-points): 8 s on 16 vCPUs (AMD EPYC).", "r²SCAN single point with electric field gradients (4 atoms, 4,608 k-points): 12 s on 4 vCPUs (AMD EPYC).", "r²SCAN single point (4 atoms, 2,592 k-points): 14 s on 4 vCPUs (AMD EPYC).", "Together these used 3.9 vCPU-minutes."]}}